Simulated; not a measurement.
{"formula": "Ba2Sr6Ca3", "space_group": "Immm", "property": "orbital make-up of the electronic states", "method": {"name": "r²SCAN, with Löwdin's projections of the states", "program": "our DFT code", "known_error": "In our tests on 61 crystals, our DFT code and VASP agreed within 0.05 eV on a centre and 1 point on a share nine times in ten, but another choice of orbitals often changes a share by 10 to 60% of itself, and typically moves a centre by 0.1 eV, or by 0.3 for an early metal's d and 0.7 for a metal's p."}, "notes": ["Our DFT code projects the states on free atoms' orbitals, made orthogonal by Löwdin's method, and our own script averages over energy, so counts and shares are approximate.", "A shell's centre is the mean energy of the middle 80% of its filled states, over all its element's atoms, and its marks are the means around their 10% and 90% points. Its count includes its share of the bonds, so a formally empty shell has one too.", "Energies are from the Fermi level, and states are counted down to −17 eV. A shell may have gaps between its marks, so its centre is a mean and needn't be a level. Weight in a distant band can pull a mark far out, and the centre too.", "Densities of states are of both spins, and are converged to about 5%, except beside narrow peaks and in dips. Those at the Fermi level are averaged over about 0.1 eV, so beside a steep edge they take in its tail.", "The rest of the states lies in shells that aren't named, such as most elements' outer s, or in no orbital, as between the atoms. Most metals' empty p shells aren't projected on, so their neighbours' counts and shares take in part of that weight.", "The empty d shells of Ba, Sr and Ca are projected on for the shares, and not for the counts.", "The d shells of Ba, Sr and Ca are wide enough to take in part of the neighbours' states, so their weight at the Fermi level can be too high.", "These states are calculated without spin–orbit coupling, which would split Ba 5p."], "caution": "The crystal's structure or ground state is in some doubt; see the notes after the results.", "values": {"filled_shells": {"Ba 5p": {"electrons_per_atom": 6.0, "centre_eV": -14.49, "lower_mark_eV": -14.5, "upper_mark_eV": -14.4}}, "states_at_the_fermi_level_per_eV_per_atom": 0.9, "mean_states_per_eV_per_atom_in_ranges_from_the_fermi_level": {"−1.5 to 0 eV": 0.91, "−0.3 to 0 eV": 1.1, "0 to 0.3 eV": 0.87, "0 to 1.5 eV": 1.58}, "shares_at_the_fermi_level_percent": {"Sr 4d": 46, "Ca 3d": 18, "Ba 5d": 15, "the rest": 22}, "states_at_the_fermi_level_per_eV_per_atom_of_its_element": {"Ba 5d": 0.74, "Sr 4d": 0.76, "Ca 3d": 0.58}}, "structure": {"cell": {"a": 6.711, "b": 9.197, "c": 20.214}, "sites": [["Ba", "4i", 0, 0, 0.1727], ["Sr", "4g", 0, 0.2675, 0], ["Sr", "8l", 0, 0.2272, 0.3581], ["Ca", "2b", 0, 0.5, 0.5], ["Ca", "4j", 0.5, 0, 0.3097]], "relaxed_in": "r²SCAN", "starting_structure": "a calculated one from the Alexandria database"}, "ground_state": {"method": "r²SCAN", "program": "our DFT code", "energy_above_hull_meV_per_atom": 78, "magnetic_order": "ferrimagnetic", "kind_of_order_is_decided_in_this_method": false}, "notes_on_the_results": {"notes": ["Within 1.5 eV of the Fermi level the density of states, per eV and atom and averaged over about 0.1 eV, is highest (2.03) at +1.05 eV. Within 1.5 eV of the Fermi level it is lowest (0.62) at the lower end of that range.", "The remaining notes are on the crystal's structure and ground state.", "Started from a learned potential's guess instead, DFT relaxes the crystal into another form, with space group Immm and 55.79 Å³ per atom, which is 3 meV per atom lower.", "Another structure of this formula, one from Alexandria in space group R-3m, lies 56 meV per atom below the crystal.", "DFT often gives a metal weak moments that the real one lacks, so this one's may not be real."]}, "run_times": {"this_property": ["Our DFT code, r²SCAN single point with density of states, 4 runs (11 atoms, 6×6×6 k-mesh, 11×11×11 k-mesh for the density of states, spin-polarised): 5.3 to 11 min each on 16 vCPUs, summing to 35 min.", "Our DFT code, r²SCAN single point with density of states, 2 runs (11 atoms, 9×9×9 k-mesh, 11×11×11 k-mesh for the density of states, spin-polarised): 34 to 37 min each on 32 vCPUs (Intel Xeon).", "Together these used 47 vCPU-hours.", "Of these, the runs added for the analysis of the shells (methods run: r²SCAN) used 22 vCPU-hours.", "Of these, the runs added for the analysis of the Fermi level (methods run: r²SCAN) used 26 vCPU-hours.", "A calculation may also rest on runs that weren't added for it."]}}